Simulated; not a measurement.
{"formula": "MnTiS4", "space_group": "P2/m", "property": "magnetic ordering temperature, exchange couplings and magnons", "method": {"name": "r²SCAN+rVV10 fit to collinear orders' energies, with a classical Monte Carlo", "program": "The DFT code and UppASD 6.0.2", "known_error": "On insulators in our tests, it came within a quarter of the measured ordering temperature for 8 of 17, and was mostly too high."}, "notes": ["The couplings are from the energies of collinear orders, with the relaxed crystal held. 18 runs were made, in cells of up to 24 atoms. The k-meshes have 48 to 96 points.", "The magnons are from linear spin-wave theory without anisotropy.", "The Curie–Weiss temperature is much rougher than an ordering temperature, and can have the wrong sign where couplings compete.", "A coupling's neighbours are the number of such pairs that an atom of its first site has, on average.", "With the same couplings, quantum spins S would have mean-field and Curie–Weiss temperatures (S + 1)/S times as large as these classical ones.", "For Cr, Mn, Fe and Ni, r²SCAN's couplings are about 1.2 to 2.2 times too strong (judging by Alaei et al., arXiv:2504.15764). Classical spins order too low, which partly hides that in the temperature.", "The remaining notes are on the crystal's structure and ground state.", "r²SCAN+rVV10 can choose the wrong magnetic order, or give one to a crystal that really has none."], "caution": "The crystal's structure or ground state is in some doubt; see the notes after the results.", "values": {"neel_temperature_K": 63, "mean_field_temperature_K": 123, "curie_weiss_temperature_K": 8.4, "model_keeps_the_order": true, "magnon_bandwidth_meV": 43, "fastest_magnon_speed_km_per_s": 8.4, "slowest_magnon_speed_km_per_s": 2.3, "mean_spins_with_what_they_induce_μB": {"Mn": 3.0}, "chief_couplings": [{"pair": "Mn–Mn", "distance_Å": 3.38, "neighbours": 2, "spins": "parallel", "J_meV": 12.5}, {"pair": "Mn–Mn", "distance_Å": 5.73, "neighbours": 2, "spins": "opposed", "J_meV": -1.1}, {"pair": "Mn–Mn", "distance_Å": 5.8, "neighbours": 2, "spins": "opposed", "J_meV": -0.28}, {"pair": "Mn–Mn", "distance_Å": 6.65, "neighbours": 4, "spins": "opposed", "J_meV": 0.26}, {"pair": "Mn–Mn", "distance_Å": 6.71, "neighbours": 4, "spins": "opposed", "J_meV": -3.3}, {"pair": "Mn–Mn", "distance_Å": 6.76, "neighbours": 2, "spins": "parallel", "J_meV": -4.0}]}, "structure": {"cell": {"a": 5.798, "b": 3.379, "c": 5.728, "beta": 90.51}, "sites": [["Mn", "1a", 0, 0, 0], ["Ti", "1e", 0.5, 0.5, 0], ["S", "2m", 0.3246, 0, 0.7556], ["S", "2n", 0.1581, 0.5, 0.2361]], "relaxed_in": "r²SCAN+rVV10", "starting_structure": "a calculated one from the Alexandria database"}, "ground_state": {"method": "r²SCAN+rVV10", "program": "dft", "energy_above_hull_meV_per_atom": 26, "magnetic_order": "antiferromagnetic"}, "notes_on_the_results": {"notes": ["They are fitted to E = −Σ J e·e over pairs of unit vectors, so a positive J favours parallel spins. There are 6 couplings, out to 6.8 Å, which take in those of longer bonds. The fit misses the energies by 0.23 meV per spin, where those energies span 40 meV per spin.", "All of one atom's couplings add up to: Mn +31.9 meV. In such a sum each counts as positive where it favours this order. In the model, parallel spins lie 15 meV per spin above this order, with the structure held.", "In the model this order is stable against every small turn, so no spiral, canting or other order lies lower.", "The remaining notes are on the crystal's structure and ground state.", "Calculated moments can open a gap as narrow as this crystal's in one that is really a metal, as r²SCAN's do in TaSe₂, though a real gap may also be wider."]}, "run_times": {"this_property": ["r²SCAN+rVV10 single point, 18 runs (spin-polarised): from 4 s (12 atoms, 90 k-points) to 14 s (24 atoms, 48 k-points) on 16 vCPUs (AMD EPYC), summing to 2.2 min.", "UppASD, classical Heisenberg Monte Carlo temperature scan with the model's ground state and spin waves (2 spins and 16 couplings per cell, supercells of some thousands of spins): 17 s on 16 vCPUs (Intel Xeon).", "Together these used 40 vCPU-minutes."]}}